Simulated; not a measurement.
{"formula": "Ag2HgTcF8", "space_group": "P2/m", "property": "relaxed structure and formation energy", "method": {"name": "r²SCAN", "program": "dft", "known_error": "On oxides and halides in our tests, it missed measured formation enthalpies by 0.07 eV per atom and volumes by 1% on average. Its competing phases and elements may have used any of our builds. Put on one zero, their energies agreed within 0.13 meV per atom in nine of ten, but about one magnetic run in fifty ended in another state."}, "notes": ["The values with spin–orbit coupling rest on a further run, with no atom moved and the spins started along c. All the others leave it out.", "The hull is built from a list of measured and predicted phases of these elements, in the same method. Most of those were relaxed by a learned potential and then loosely by DFT, which in a few left the potential's cell as it was.", "In our tests the cohesive energies of 22 transition metals missed by 0.4 eV per atom on average, and a compound carries its elements' errors in proportion.", "The density takes Tc's mass number as 98.", "A label such as F1 counts that element's sites, in the structure's order.", "Our list of phases has no other structure of this formula, so none was compared.", "Technetium has no stable isotope, so this crystal is radioactive.", "Its gap is called direct or indirect in the zone of the magnetic cell, which is twice as large as the crystal's primitive cell and folds its bands.", "r²SCAN can choose the wrong magnetic order, or give one to a crystal that really has none."], "caution": "Some of these results are doubtful; see the notes after them.", "values": {"formation_energy_eV_per_atom": -1.831, "energy_above_hull_meV_per_atom": 15, "cohesive_energy_eV_per_atom": 3.46, "band_gap_eV": 1.32, "gap_is_direct": false, "least_direct_gap_eV": 1.37, "density_g_per_cm3": 5.82, "volume_Å3_per_atom": 15.85, "magnetic_order": "antiferromagnetic", "kind_of_order_is_decided_in_this_method": true, "net_moment_μB_per_formula_unit": 0.0, "formation_energy_with_spin_orbit_eV_per_atom": -1.826, "band_gap_with_spin_orbit_eV": 1.29, "dimensions_of_bonding": 3, "is_polar": false, "nearest_neighbours_Å": {"Tc–F": 1.94, "Hg–F": 2.03, "Ag–F": 2.42}, "neighbours": {"Ag": "6 F (2 at 2.42, 2 at 2.43 and 2 at 2.44 Å) [AgF₆ octahedron, angles 75 to 102°]", "Hg": "6 F (2 at 2.03 and 4 at 2.63 Å, the nearest two 180° apart)", "Tc": "6 F (2 at 1.94 and 4 at 1.95 Å) [TcF₆ octahedron, angles 85 to 95°]", "F1": "1 Hg at 2.03 Å and 2 Ag at 2.42 Å", "F2": "1 Tc at 1.94 Å and 2 Ag at 2.43 Å", "F3": "1 Tc at 1.95 Å, 1 Ag at 2.44 Å and 1 Hg at 2.63 Å"}, "shortest_distances_of_other_pairs_Å": {"Ag–Ag": 3.6, "Hg–Tc": 3.7, "Ag–Tc": 3.92, "Ag–Hg": 3.97}, "lowest_mixture_of_other_formulas": [{"formula": "Ag2TcF6", "space_group": "P4_2/mnm", "share_of_atoms": 0.75, "formation_energy_eV_per_atom": -1.924, "structure_is_from": "OQMD"}, {"formula": "HgF2", "space_group": "Fm-3m", "share_of_atoms": 0.25, "formation_energy_eV_per_atom": -1.614, "structure_is_from": "the Materials Project"}], "energy_above_that_mixture_meV_per_atom": 15}, "structure": {"cell": {"a": 4.881, "b": 7.409, "c": 5.27, "beta": 93.38}, "sites": [["Ag", "2i", 0, 0.2572, 0], ["Hg", "1g", 0.5, 0, 0.5], ["Tc", "1h", 0.5, 0.5, 0.5], ["F", "2m", 0.171, 0, 0.2454], ["F", "2n", 0.1677, 0.5, 0.2791], ["F", "4o", 0.3631, 0.3064, 0.7092]], "relaxed_in": "r²SCAN", "before_relaxation": {"source": "a calculated one from the Alexandria database", "space_group": "P2/m", "cell": {"a": 5.183, "b": 7.49, "c": 5.317, "beta": 92.9}, "sites": [["Ag", "2i", 0, 0.255, 0], ["Hg", "1g", 0.5, 0, 0.5], ["Tc", "1h", 0.5, 0.5, 0.5], ["F", "2m", 0.2057, 0, 0.218], ["F", "2n", 0.216, 0.5, 0.2392], ["F", "4o", 0.3301, 0.3059, 0.6821]]}}, "notes_on_the_results": {"notes": ["DFT reaches this structure both by itself and after a learned potential has taken the relaxation's first steps. No distortion of lower symmetry was looked for, except any that an order of spins or orbitals brings, so the crystal may be unstable against one.", "Through its 6 F, Ag shares edges with 2 Ag, and corners with 4 Hg and 4 Tc. Through its 6 F, Hg shares edges with 2 Tc, and corners with 8 Ag. Through its 6 F, Tc shares edges with 2 Hg, and corners with 8 Ag.", "The formation energy is relative to fcc Ag, solid Hg, hcp Tc and F₂ molecules.", "Without a U, the gap in r²SCAN of a compound with moments on an open d shell can be several times too narrow."]}, "run_times": {"relaxation_and_ground_state": ["The learned potential PET-MAD, first guess at the structure, which DFT may not use (12 atoms): 12 s on 4 vCPUs (Intel Xeon).", "r²SCAN single point, 12 runs: from 5 s (12 atoms, 36 k-points, light settings) to 28 s (24 atoms, 16 k-points, spin-polarised, light settings) on 4 vCPUs, summing to 2.8 min.", "r²SCAN single point, 3 runs (spin-polarised): from 6 s (12 atoms, 224 k-points) to 14 s (24 atoms, 112 k-points) on 16 vCPUs (AMD EPYC), summing to 26 s.", "r²SCAN relaxation, 3 runs (12 atoms, spin-polarised): from 7 s (36 k-points, 2 steps) to 8 s (36 k-points, 8 steps) on 16 vCPUs, summing to 23 s.", "r²SCAN single point with band energies, 3 runs (24 atoms, spin-polarised): from 8 s (16 k-points, bands at 13 k-points) to 22 s (112 k-points, bands at 71 k-points) on 16 vCPUs (AMD EPYC), summing to 43 s.", "r²SCAN+SOC single point with band energies (24 atoms, 16 k-points, bands at 13 k-points): 16 s on 16 vCPUs (AMD EPYC).", "Together these used 41 vCPU-minutes."]}}